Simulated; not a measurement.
{"formula": "Ca2Ag3InGa4", "space_group": "P-4m2", "property": "optical response and colour of a metal", "method": {"name": "r²SCAN", "program": "dft", "known_error": "In our tests on 21 metals, its reflectance near 633 nm missed the measured one by 4 percentage points in the median, but by 19 to 28 in copper, TiN and AuAl₂, and in an earlier test by 38 in VN."}, "notes": ["The spectrum is that of independent particles, without local fields or spin–orbit coupling. The free electrons' damping isn't calculated, but taken as 0.1 eV. The transitions between bands are smeared by 0.1 eV, and their lifetimes, which would smooth peaks and dips, are left out.", "A reflectance is a flat surface's at normal incidence, and the colour is that of its mirror reflection in daylight. They and ε are means over polarisations. The film is free-standing and has that mean ε, and the sunlight is AM1.5G. The sphere is far smaller than the wavelength, and a value for a range is a mean over photon energy. The dip is the lowest clear local minimum from 390 to 750 nm, and its place is only rough.", "r²SCAN puts the filled d bands of Ag too high, so any transitions from them begin too low, in a true metal by some tenths of an eV.", "The lowest plasmon is taken as the first energy at which ε₁ rises through zero with an ε₂ under 2, or under 5 if that zero is sharp. The strongest peak of energy loss can lie far higher. Over 8 eV ε₁ often grazes zero, so the plasmon can be many eV wide, and another zero could have counted. Its energy hasn't been tested against measurement."], "values": {"unscreened_plasma_energy_of_free_electrons_eV": 5.84, "least_unscreened_plasma_energy_over_polarisations_eV": 5.1, "polarisation_of_plasmon_and_onset": "across c", "lowest_plasmon_eV": 11.85, "interband_onset_eV": null, "reflectance_percent": {"450 nm": 48, "550 nm": 55, "633 nm": 65, "650 nm": 68}, "permittivity_at_633_nm": {"ε1": -9.4, "ε2": 10}, "dip_in_reflectance": {"wavelength_nm": 440, "reflectance_percent": 48}, "interband_ε2": {"0.5 eV": 88, "0.75 eV": 42, "1 eV": 23, "1.25 eV": 16, "1.5 eV": 13, "2 eV": 9.6, "3 eV": 11, "5 eV": 4.5}, "plasmonic_quality_−ε1/ε2_at_633_nm": 0.92, "colour_CIELAB": {"L*": 80, "a*": 4, "b*": 7, "C*": 8}, "sunlight_absorbed_by_an_opaque_piece_percent": 31, "daylight_through_a_10_nm_film_percent": 37, "width_of_hyperbolic_range_eV": 0.0, "absorption_of_a_small_sphere_in_water_um2_per_um3": {"400 to 700 nm": 23, "700 to 1350 nm": 4.6}, "mean_interband_ε2_from_800_to_2500_nm": 32}, "structure": {"cell": {"a": 4.277, "c": 11.535}, "sites": [["Ca", "2g", 0, 0.5, 0.2555], ["Ag", "1a", 0, 0, 0], ["Ag", "2g", 0, 0.5, 0.6346], ["In", "1b", 0.5, 0.5, 0], ["Ga", "1c", 0.5, 0.5, 0.5], ["Ga", "1d", 0, 0, 0.5], ["Ga", "2g", 0, 0.5, 0.8532]], "relaxed_in": "r²SCAN", "starting_structure": "a calculated one from the Alexandria database"}, "ground_state": {"method": "r²SCAN", "program": "dft", "energy_above_hull_meV_per_atom": 67, "magnetic_order": "none"}, "notes_on_the_results": {"notes": ["The free electrons' plasma energy is 5.84 eV (6.2 across c and 5.1 along c). The plasmon is given for light polarised across c, where the crystal conducts best. With the transitions between bands, the lowest plasmon lies at 11.85 eV, where that polarisation's ε₁ rises through zero and ε₂, with the free electrons' part, is 0.70.", "For light polarised across c, the ε₂ of the transitions between bands is already over 1 at 0.3 eV, the lowest energy that is looked at, so no onset is given. A clear window, in which it stays under 1 just above the plasmon, is looked for only where the plasmon lies under 5 eV.", "At 633 nm, by axis, ε is −12 + 11i across c and −5.0 + 8.2i along c. Depending on the polarisation, it reflects 70% across c and 55% along c, a contrast of 15 points.", "The absorption of a small sphere of it in water has no strong, clear peak between 0.5 and 5 eV, but rises to 120 μm² per μm³ by 5 eV. The sphere's plasmon needs ε₁ near −3.5 and a small ε₂."]}, "run_times": {"this_property": ["r²SCAN single point with independent-particle optics (10 atoms, 294 k-points, 147-point k-mesh for the optics, 145 bands, k·p interpolation between the k-points): 99 s on 4 vCPUs (AMD EPYC)."]}}